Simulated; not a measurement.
{"formula": "NiPdCuGa", "space_group": "F-43m", "property": "orbital make-up of the electronic states", "method": {"name": "r²SCAN, with Löwdin's projections of the states", "program": "our DFT code", "known_error": "In our tests on 61 crystals, our DFT code and VASP agreed within 0.05 eV on a centre and 1 point on a share nine times in ten, but another choice of orbitals often changes a share by 10 to 60% of itself, and typically moves a centre by 0.1 eV, or by 0.3 for an early metal's d and 0.7 for a metal's p."}, "notes": ["Our DFT code projects the states on free atoms' orbitals, made orthogonal by Löwdin's method, and our own script averages over energy, so counts and shares are approximate.", "A shell's centre is the mean energy of the middle 80% of its filled states, over all its element's atoms, and its marks are the means around their 10% and 90% points. Its count includes its share of the bonds, so a formally empty shell has one too.", "Energies are from the Fermi level, and states are counted down to −12 eV, or −17 for Ga 4s and Ga 4p. A shell may have gaps between its marks, so its centre is a mean and needn't be a level. Weight in a distant band can pull a mark far out, and the centre too.", "Densities of states are of both spins, and are converged to about 5%, except beside narrow peaks and in dips. Those at the Fermi level are averaged over about 0.1 eV, so beside a steep edge they take in its tail.", "The rest of the states lies in shells that aren't named, such as most elements' outer s, or in no orbital, as between the atoms. Most metals' empty p shells aren't projected on, so their neighbours' counts and shares take in part of that weight."], "structure": {"cell": {"a": 5.864}, "sites": [["Ni", "4a", 0, 0, 0], ["Pd", "4b", 0.5, 0.5, 0.5], ["Cu", "4c", 0.25, 0.25, 0.25], ["Ga", "4d", 0.75, 0.75, 0.75]], "relaxed_in": "r²SCAN", "starting_structure": "a calculated one from the Alexandria database"}, "values": {"filled_shells": {"Ni 3d": {"electrons_per_atom": 8.9, "centre_eV": -1.67, "lower_mark_eV": -3.5, "upper_mark_eV": -0.8}, "Pd 4d": {"electrons_per_atom": 9.3, "centre_eV": -3.82, "lower_mark_eV": -5.6, "upper_mark_eV": -1.6}, "Cu 3d": {"electrons_per_atom": 9.7, "centre_eV": -2.85, "lower_mark_eV": -4.4, "upper_mark_eV": -1.5}, "Ga 4s": {"electrons_per_atom": 1.2, "centre_eV": -7.48, "lower_mark_eV": -9.4, "upper_mark_eV": -2.4}, "Ga 4p": {"electrons_per_atom": 2.5, "centre_eV": -4.08, "lower_mark_eV": -6.7, "upper_mark_eV": -1.0}}, "states_at_the_fermi_level_per_eV_per_atom": 0.51, "mean_states_per_eV_per_atom_in_ranges_from_the_fermi_level": {"−1.5 to 0 eV": 1.06, "−0.3 to 0 eV": 0.54, "0 to 0.3 eV": 0.44, "0 to 1.5 eV": 0.34}, "shares_at_the_fermi_level_percent": {"Ni 3d": 41, "Ga 4p": 22, "Pd 4d": 16, "Cu 3d": 6, "Ga 4s": 3, "the rest": 13}, "states_at_the_fermi_level_per_eV_per_atom_of_its_element": {"Ni 3d": 0.84, "Pd 4d": 0.32, "Cu 3d": 0.12, "Ga 4s": 0.053, "Ga 4p": 0.46}}, "ground_state": {"method": "r²SCAN", "program": "our DFT code", "energy_above_hull_meV_per_atom": 66, "magnetic_order": "none"}, "notes_on_the_results": {"notes": ["Within 1.5 eV of the Fermi level the density of states, per eV and atom and averaged over about 0.1 eV, is highest (2.77) at −1.15 eV. It stays above half of that from −1.38 to −0.88 eV. Within 1.5 eV of the Fermi level it is lowest (0.24) at −0.50 eV."]}, "run_times": {"this_property": ["Our DFT code, r²SCAN single point with density of states (4 atoms, 11×11×11 k-mesh, 19×19×19 k-mesh for the density of states): 36 s on 4 vCPUs (Intel Xeon)."]}}